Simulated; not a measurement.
{"formula": "YbSe", "space_group": "Fm-3m", "property": "relaxed structure and ground state", "method": {"name": "PBE0", "program": "our DFT code", "in_general": "The crystal is relaxed with density functional theory in our DFT code, a plane-wave PAW code, using PBE0, a hybrid functional with a quarter of exact exchange, with spin. DFT starts from a learned potential's guess (PET-MAD or PET-OMat) where that lies near the starting structure, and from the starting structure too where the guess goes far. A few collinear magnetic orders are tried wherever a moment survives, and the relaxation keeps the starting symmetry unless such an order lowers it. All this is at 0 K, for perfectly ordered crystals, without zero-point energy, spin–orbit coupling, a Hubbard U or long-range dispersion forces. Here r²SCAN relaxes each crystal first and searches its magnetic orders. PBE0 then relaxes it again on a coarser k-mesh, and its energy is corrected to the usual mesh by the change that r²SCAN shows between the two. In HSE06, where we tested it, that leaves an error of about 2 meV per atom in an insulator, and up to 20 in a metal. Where both functionals give a crystal no moments and a gap of over 0.15 eV, and r²SCAN shows that the coarser mesh displaces its structure, that is corrected in the same way.", "caveats": ["With divalent ytterbium a hybrid's gap can depend on the code. In HSE06, on the same structures of YbS, YbSe and YbTe, VASP's gap was narrower than that of our DFT code by 12 to 17%, which is about 0.1 eV. In those DFT code is probably nearer to HSE06's own result, since its all-electron and PAW gaps differed by 1% in YbSe, though no independent code has confirmed that. YbB₆ went the other way, with a small gap in VASP and none in our DFT code."]}, "notes": ["Yb's 4f electrons are in the valence. Functionals often place such levels poorly, and we haven't tested PBE0 on them."], "structure": {"cell": {"a": 5.962}, "sites": [["Yb", "4a", 0, 0, 0], ["Se", "4b", 0.5, 0.5, 0.5]], "relaxed_in": "PBE0", "starting_structure": "a measured one from the Crystallography Open Database", "before_relaxation": {"space_group": "Fm-3m", "cell": {"a": 5.867}, "sites": [["Yb", "4a", 0, 0, 0], ["Se", "4b", 0.5, 0.5, 0.5]]}}, "values": {"volume_Å3_per_atom": 26.49, "density_g_per_cm3": 7.9, "formation_energy_eV_per_atom": -2.184, "band_gap_eV": 1.95, "least_direct_gap_eV": 2.21, "magnetic_order": "none"}, "measured": ["Measured at an unlisted temperature: a = 5.867 Å (Wyckoff, Crystal Structures, volume 1, 1963; COD 9008774). The relaxed volume is 4.9% larger."], "notes_on_the_results": {"notes": ["Relaxed YbSe: space group Fm-3m, 2 atoms in the primitive cell, 26.49 Å³ per atom, 7.90 g/cm³", "Neighbours: Yb has 6 Se at 2.98 Å [YbSe₆ octahedron]. Se has 6 Yb at 2.98 Å.", "Formation energy: −2.184 eV per atom, from fcc Yb (space group Fm-3m) and trigonal Se (space group P3_121).", "Magnetism: no moments. No lower state with moments came from a search in r²SCAN.", "PBE0 began from r²SCAN's result, and ran on a coarser k-mesh. r²SCAN makes this crystal a metal, unlike PBE0, so it can't correct the energy for that mesh, which may leave it off by up to about 20 meV per atom.", "r²SCAN had relaxed the crystal to 24.69 Å³ per atom.", "Band gap (PBE0): 1.95 eV, indirect, from Γ to X. The least direct gap is 2.21 eV, at X. On this structure r²SCAN has no gap."]}, "run_times": {"this_calculation": ["Our DFT code, r²SCAN single point, 6 runs (2 atoms): from 3 s (10×10×10 k-mesh, light settings) to 8 s (16×16×16 k-mesh) on 4 vCPUs (Intel Xeon), summing to 32 s.", "Our DFT code, r²SCAN relaxation, 2 runs (2 atoms): 15 s (12×12×12 k-mesh, 5 steps) and 21 s (16×16×16 k-mesh, 4 steps) on 4 vCPUs (Intel Xeon).", "Our DFT code, PBE0 relaxation (2 atoms, 1,024 k-points, 5 steps): 2.8 min on 16 vCPUs (Intel Xeon).", "Our DFT code, r²SCAN single point with band energies (2 atoms, 1,024 k-points, bands at 145 k-points): 4 s on 4 vCPUs (Intel Xeon).", "Our DFT code, PBE0 single point (2 atoms, 7×7×7 k-mesh): 11 s on 16 vCPUs (AMD EPYC).", "Our DFT code, PBE0 single point with band energies (2 atoms, 7×7×7 k-mesh, bands at 2 k-points): 14 s on 16 vCPUs (Intel Xeon).", "Together these used 57 vCPU-minutes."]}}